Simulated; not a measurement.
{"formula": "Sc3Co2IrSn3", "space_group": "P-62m", "property": "Mössbauer parameters", "of": {"nucleus": "119Sn"}, "method": {"name": "r²SCAN", "program": "dft", "known_error": "In our tests its isomer shifts missed 27 measured ones by 0.12 mm/s on average, and its splittings were typically a quarter off, and too large for tin(II)."}, "notes": ["The parameters are for atoms at rest. Velocities are for the γ ray of 23.87 keV. The splitting has the sign of eQVzz, for the excited level's tabulated quadrupole moment Q of −132 mb (Stone, IAEA, INDC(NDS)-0833, 2021).", "The hyperfine field rests on the calculated magnetic order, leaves out its orbital and dipolar parts, and isn't given as a value. At Sb in Pd₂MnSb it was 15% too large (Phys. Rev. C 13, OSTI 7362589).", "The isomer shift is against CaSnO₃ or SnO₂, from the density at the nucleus by a straight line that is fitted to the measured shifts of 27 sites. How well it ranks similar crystals hasn't been tested.", "Spin–orbit coupling is left out, which can move the gradients at and beside Ir and Sn. In our tests it moved some heavy elements' by next to nothing, and Bi's in Bi₂Se₃ by over half.", "The gradients are those of the magnetic state, whose order, uneven filling of the orbitals or slight distortion can give a site a gradient or an asymmetry that the structure's symmetry forbids.", "A range runs over a site's atoms, which the magnetic state makes differ.", "The remaining notes are on the crystal's structure and ground state.", "r²SCAN puts the magnetic metals Cr, Fe and Co too low in energy beside many of their compounds, so one that has been made can seem unstable, most of all where that element is among its competing phases.", "r²SCAN can give a metal moments that are too large, or that the real one lacks, and can choose the wrong order."], "caution": "The crystal's structure or ground state is in some doubt; see the notes after the results.", "values": {"sites": {"Sn": {"isomer_shift_mm_per_s": 1.59, "quadrupole_splitting_mm_per_s": -1.0, "Vzz_1e21_V_per_m2": 11.7, "asymmetry": {"from": 0.45, "to": 0.48}, "Vzz_axis": "along c", "contact_hyperfine_field_T": null}}}, "structure": {"cell": {"a": 7.327, "c": 3.571}, "sites": [["Sc", "3f", 0.3896, 0, 0], ["Co", "2d", "1/3", "2/3", 0.5], ["Ir", "1a", 0, 0, 0], ["Sn", "3g", 0.7205, 0, 0.5]], "relaxed_in": "r²SCAN", "starting_structure": "a calculated one from the Open Quantum Materials Database"}, "ground_state": {"method": "r²SCAN", "program": "dft", "energy_above_hull_meV_per_atom": 72, "magnetic_order": "antiferromagnetic"}, "notes_on_the_results": {"notes": ["At Sn the calculation gives a contact hyperfine field of size 1.4 to 2.7 T.", "By Löwdin's projections, Sn's valence shell holds 1.40 s and 3.15 p electrons, of which the p orbital along the axis of Vzz holds 0.96 electrons, and the two across it 1.10 each on average. These counts move charge from anions to cations, so they compare only between sites with like neighbours, and to about 0.03 electron. In our tests an imbalance of under 0.2 electron followed the gradient poorly. In a few test crystals an s electron was worth about +3.6 mm/s of shift, and a p electron −0.4.", "The remaining notes are on the crystal's structure and ground state.", "In its magnetic order, a distortion strains the crystal by up to 0.9% and shifts atoms by up to 0.06 Å, which is averaged out in the structure that is given."]}, "run_times": {"this_property": ["r²SCAN single point with electric field gradients, 2 runs (18 atoms, spin-polarised): 2.6 min (270 k-points) and 5.7 min (560 k-points) on 16 vCPUs (Intel Xeon).", "r²SCAN single point (18 atoms, 336 k-points, spin-polarised): 94 s on 16 vCPUs (AMD EPYC).", "Together these used 2.6 vCPU-hours."]}}